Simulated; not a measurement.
{"formula": "Cs2HgH2Br6", "space_group": "C2/m", "property": "Bader charges", "method": {"name": "r²SCAN+rVV10, with Bader's analysis of the density", "program": "our DFT code", "known_error": "In our tests on over 100 crystals, our DFT code's and VASP's mean charges of an element differed by 0.01 e in the median, and by about 0.3 e at most, in perchlorates, where our DFT code's match a calculation with all the electrons."}, "notes": ["Sites are numbered by element in the order of the structure's list, and are given only where an element's atoms differ by 0.05 e or more.", "A Bader charge is not an oxidation state: in a salt it's usually smaller, and in an alloy it also counts how the atoms share the space.", "Our own script averages the atoms' charges, and gives any maximum of the density on a bond between two like atoms of a non-metal or metalloid to those atoms.", "The values leave out spin–orbit coupling.", "The remaining notes are on the crystal's structure and ground state.", "The gap of a halide in r²SCAN+rVV10 is typically 25 to 35% too narrow, by our tests."], "caution": "The crystal's structure or ground state is in some doubt; see the notes after the results.", "values": {"mean_charges_e": {"Cs": 0.87, "Hg": 0.73, "H": 0.21, "Br": -0.48}, "charges_of_unlike_sites_e": {"Br1": -0.21, "Br2": -0.62}, "mean_basin_volumes_Å3": {"Cs": 40.5, "Hg": 21.5, "H": 4.7, "Br": 38.5}}, "structure": {"cell": {"a": 12.713, "b": 7.846, "c": 8.773, "beta": 128.35}, "sites": [["Cs", "4i", 0.2441, 0, 0.7389], ["Hg", "2a", 0, 0, 0], ["H", "4i", 0.3879, 0, 0.2711], ["Br", "4i", 0.3048, 0, 0.3315], ["Br", "8j", -0.0109, 0.241, 0.2114]], "relaxed_in": "r²SCAN+rVV10", "starting_structure": "a calculated one from the Alexandria database"}, "ground_state": {"method": "r²SCAN+rVV10", "program": "our DFT code", "energy_above_hull_meV_per_atom": 48, "magnetic_order": "none"}, "notes_on_the_results": {"notes": ["The remaining notes are on the crystal's structure and ground state.", "The crystal's relaxation moved far from the starting structure."]}, "run_times": {"this_property": ["Our DFT code, r²SCAN+rVV10 single point with Bader charges (11 atoms, 5×5×5 k-mesh): 12 s on 16 vCPUs (Intel Xeon)."]}}